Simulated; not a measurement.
{"formula": "Cr(SO4)2Br", "space_group": "C2/m", "property": "relaxed structure and formation energy", "method": {"name": "r²SCAN+U+rVV10 (U = 1 eV on Cr)", "program": "dft", "known_error": "On oxides and halides with a U in our tests, it missed measured formation enthalpies by 0.03 eV per atom and volumes by 2% on average. Its competing phases and elements may have used any of our builds. Put on one zero, their energies agreed within 0.13 meV per atom in nine of ten, but about one magnetic run in fifty ended in another state."}, "notes": ["The hull is built from a list of measured and predicted phases of these elements, in the same method. Most of those were relaxed by a learned potential and then loosely by DFT, which in a few left the potential's cell as it was.", "The energies of the metals with a U, and of O₂, F₂ and Cl₂, each have a shift that is fitted to measured formation enthalpies.", "The states at the Fermi level are averaged over about 0.1 eV.", "A label such as O1 counts that element's sites, in the structure's order.", "r²SCAN+U+rVV10 can choose the wrong magnetic order, or give one to a crystal that really has none."], "caution": "Some of these results are doubtful; see the notes after them.", "values": {"formation_energy_eV_per_atom": -1.332, "energy_above_hull_meV_per_atom": 124, "band_gap_eV": 0.0, "states_at_fermi_level_per_eV_per_atom": 0.26, "unenhanced_sommerfeld_coefficient_mJ_per_K2_per_mol_of_atoms": 0.62, "density_g_per_cm3": 3.25, "volume_Å3_per_atom": 13.79, "magnetic_order": "antiferromagnetic", "kind_of_order_is_decided_in_this_method": true, "net_moment_μB_per_formula_unit": 0.0, "dimensions_of_bonding": 2, "is_polar": false, "nearest_neighbours_Å": {"S–O": 1.45, "Cr–O": 1.94, "Br–O": 2.88}, "neighbours": {"Cr": "6 O at 1.94 Å [CrO₆ octahedron]", "S": "4 O (1 at 1.45, 1 at 1.48 and 2 at 1.50 Å)", "Br": "4 O at 2.88 Å", "O1": "1 S at 1.48 Å and 1 Cr at 1.94 Å (S–O–Cr 140°)", "O2": "1 S at 1.45 Å", "O3": "1 S at 1.50 Å and 1 Cr at 1.94 Å (S–O–Cr 134°)"}, "lowest_mixture_of_other_formulas": [{"formula": "Cr2(SO4)3", "space_group": "R-3", "share_of_atoms": 0.708, "formation_energy_eV_per_atom": -1.772}, {"formula": "SO3", "space_group": "P2_1/c", "share_of_atoms": 0.167, "formation_energy_eV_per_atom": -1.204, "structure_is_from": "the Materials Project"}, {"formula": "Br2", "share_of_atoms": 0.083}, {"formula": "O2", "share_of_atoms": 0.042}], "energy_above_that_mixture_meV_per_atom": 124}, "structure": {"cell": {"a": 7.997, "b": 5.08, "c": 9.331, "beta": 119.21}, "sites": [["Cr", "2a", 0, 0, 0], ["S", "4i", 0.4617, 0, 0.1849], ["Br", "2c", 0, 0, 0.5], ["O", "4i", 0.2643, 0, 0.0446], ["O", "4i", 0.4735, 0, 0.3445], ["O", "8j", 0.0636, 0.2647, 0.1688]], "relaxed_in": "r²SCAN+U+rVV10 (U = 1 eV on Cr)", "before_relaxation": {"source": "a calculated one from the Alexandria database", "space_group": "C2/m", "cell": {"a": 8.282, "b": 5.159, "c": 9, "beta": 106.8}, "sites": [["Cr", "2a", 0, 0, 0], ["S", "4i", 0.4114, 0, 0.1814], ["Br", "2c", 0, 0, 0.5], ["O", "4i", 0.2506, 0, 0.054], ["O", "4i", 0.3905, 0, 0.3376], ["O", "8j", 0.0123, 0.2664, 0.1634]]}}, "notes_on_the_results": {"notes": ["DFT reaches this structure both by itself and after a learned potential has taken the relaxation's first steps. No distortion of lower symmetry was looked for, except any that an order of spins or orbitals brings, so the crystal may be unstable against one.", "The crystal's relaxation moved far from the starting structure.", "Through its 6 O, Cr shares corners with 6 S. Through its 4 O, S shares corners with 3 Cr. That count leaves out Br.", "The strongest bonds, judged by their lengths, form layers and single Br atoms, and the shortest contact between those is O–O at 2.72 Å. That joins two of one kind of part, and not parts of different kinds.", "The formation energy is relative to Cr's fitted energy, orthorhombic S₈, solid Br₂ and O₂'s fitted energy.", "Another structure of this formula, one from Alexandria in space group P-1, lies 113 meV per atom below the crystal. That structure has a formation energy of −1.446 eV per atom and 13.4 Å³ per atom, and is listed with 12 atoms in its primitive cell. On its own mesh of k-points, that structure's gap is 2.9 eV in r²SCAN+U+rVV10 (a full calculation may find another magnetic order, and a gap that differs by about 1 eV).", "Occupations of the d shells' natural orbitals, out of 1 for each spin, with U = 1 eV on Cr: Cr, majority 0.97 × 2, 0.81, 0.31, 0.29 and minority 0.25, 0.24, 0.11, 0.10, 0.08.", "The electrons with a U may settle in several states, and this is the lowest that a search found in this cell.", "Its Fermi level lies about 0.4 eV below a gap of about 0.4 eV, with 2 holes between them for every 24 atoms.", "The crystal comes out as a metal with its U, which suits insulators: a U favours moments, and an order of charges or orbitals that would open a gap can be missed."]}, "run_times": {"relaxation_and_ground_state": ["The learned potential PET-OMat, first guess at the structure, which DFT may not use (12 atoms): 13 s on 4 vCPUs (AMD EPYC).", "r²SCAN+U+rVV10 single point, 7 runs: from 11 s (12 atoms, 64 k-points, spin-polarised) to 20 s (24 atoms, 16 k-points, spin-polarised, light settings) on 4 vCPUs, summing to 1.8 min.", "r²SCAN+U+rVV10 single point, 12 runs (spin-polarised, light settings): from 7 s (12 atoms, 128 k-points) to 14 s (24 atoms, 64 k-points) on 16 vCPUs (AMD EPYC), summing to 1.9 min.", "r²SCAN+U+rVV10 search for the lowest filling of the orbitals, 3 runs (spin-polarised, light settings): from 26 s (24 atoms, 9 k-points) to 37 s (12 atoms, 15 k-points) on 4 vCPUs (Intel Xeon), summing to 90 s.", "r²SCAN+U+rVV10 relaxation, 8 runs (spin-polarised): from 8 s (12 atoms, 96 k-points, 2 steps) to 46 s (24 atoms, 270 k-points, 5 steps) on 16 vCPUs (AMD EPYC), summing to 4.1 min.", "r²SCAN+U+rVV10 single point with band energies (24 atoms, 270 k-points, bands at 216 k-points, spin-polarised): 42 s on 16 vCPUs (AMD EPYC).", "Together these used 2.0 vCPU-hours."]}}